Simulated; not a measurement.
{"formula": "SrAlGe", "space_group": "P6_3/mmc", "property": "orbital make-up of the electronic states", "method": {"name": "r²SCAN, with Löwdin's projections of the states", "program": "our DFT code", "known_error": "In our tests on 61 crystals, our DFT code and VASP agreed within 0.05 eV on a centre and 1 point on a share nine times in ten, but another choice of orbitals often changes a share by 10 to 60% of itself, and typically moves a centre by 0.1 eV, or by 0.3 for an early metal's d and 0.7 for a metal's p."}, "notes": ["Our DFT code projects the states on free atoms' orbitals, made orthogonal by Löwdin's method, and our own script averages over energy, so counts and shares are approximate.", "A shell's centre is the mean energy of the middle 80% of its filled states, over all its element's atoms, and its marks are the means around their 10% and 90% points. Its count includes its share of the bonds, so a formally empty shell has one too.", "Energies are from the Fermi level, and states are counted down to −17 eV. A shell may have gaps between its marks, so its centre is a mean and needn't be a level. Weight in a distant band can pull a mark far out, and the centre too.", "Densities of states are of both spins, and are converged to about 5%, except beside narrow peaks and in dips. Those at the Fermi level are averaged over about 0.1 eV, so beside a steep edge they take in its tail.", "The rest of the states lies in shells that aren't named, such as most elements' outer s, or in no orbital, as between the atoms. Most metals' empty p shells aren't projected on, so their neighbours' counts and shares take in part of that weight.", "The empty d shell of Sr is projected on for the shares, and not for the counts.", "The d shell of Sr is wide enough to take in part of the neighbours' states, so its weight at the Fermi level can be too high."], "values": {"filled_shells": {"Al 3p": {"electrons_per_atom": 2.4, "centre_eV": -3.21, "lower_mark_eV": -9.2, "upper_mark_eV": -0.6}, "Ge 4s": {"electrons_per_atom": 1.3, "centre_eV": -9.2, "lower_mark_eV": -10.2, "upper_mark_eV": -5.3}, "Ge 4p": {"electrons_per_atom": 3.5, "centre_eV": -2.89, "lower_mark_eV": -5.7, "upper_mark_eV": -1.3}}, "states_at_the_fermi_level_per_eV_per_atom": 0.44, "mean_states_per_eV_per_atom_in_ranges_from_the_fermi_level": {"−1.5 to 0 eV": 0.25, "−0.3 to 0 eV": 0.42, "0 to 0.3 eV": 0.36, "0 to 1.5 eV": 0.37}, "shares_at_the_fermi_level_percent": {"Sr 4d": 50, "Al 3p": 24, "Ge 4p": 15, "Ge 4s": 2, "the rest": 9}, "states_at_the_fermi_level_per_eV_per_atom_of_its_element": {"Sr 4d": 0.65, "Al 3p": 0.32, "Ge 4s": 0.021, "Ge 4p": 0.2}}, "structure": {"cell": {"a": 4.289, "c": 19.204}, "sites": [["Sr", "2a", 0, 0, 0], ["Sr", "2b", 0, 0, 0.25], ["Al", "4f", "1/3", "2/3", 0.137], ["Ge", "4f", "1/3", "2/3", 0.6146]], "relaxed_in": "r²SCAN", "starting_structure": "a calculated one from the Alexandria database"}, "ground_state": {"method": "r²SCAN", "program": "our DFT code", "energy_above_hull_meV_per_atom": 0, "magnetic_order": "none"}, "notes_on_the_results": {"notes": ["Within 1.5 eV of the Fermi level the density of states, per eV and atom and averaged over about 0.1 eV, is highest (0.52) at +1.25 eV. Within 1.5 eV of the Fermi level it is lowest (0.16) at −1.30 eV."]}, "run_times": {"this_property": ["Our DFT code, r²SCAN single point with density of states, 2 runs (12 atoms, 300 k-points, 1,296-point k-mesh for the density of states): 18 to 21 s each on 16 vCPUs (AMD EPYC).", "Of these, the runs added for the analysis of the shells (methods run: r²SCAN) used 5.6 vCPU-minutes.", "Of these, the runs added for the analysis of the Fermi level (methods run: r²SCAN) used 4.8 vCPU-minutes.", "A calculation may also rest on runs that weren't added for it."]}}